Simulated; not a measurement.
{"formula": "MnSn5Br12", "space_group": "C2/m", "property": "relaxed structure and formation energy", "method": {"name": "r²SCAN+U+rVV10 (U = 1.7 eV on Mn)", "program": "our DFT code", "known_error": "On oxides and halides with a U in our tests, it missed measured formation enthalpies by 0.03 eV per atom and volumes by 2% on average. Its competing phases and elements may have used any of our builds. Put on one zero, their energies agreed within 0.13 meV per atom in nine of ten, but about one magnetic run in fifty ended in another state."}, "notes": ["A learned potential took the relaxation's first steps, and DFT finished it. No distortion of lower symmetry was looked for, except any that an order of spins or orbitals brings, so the crystal may be unstable against one.", "The values with spin–orbit coupling rest on a further run, with no atom moved and the spins started along c. All the others leave it out. In our tests on six compounds, our DFT code and VASP differed by 0.01 eV per atom on average in the coupling's effect on the formation energy.", "The hull is built from a list of measured and predicted phases of these elements, in the same method. Most of those were relaxed by a learned potential and then loosely by DFT, which in a few left the potential's cell as it was.", "The energies of the metals with a U, and of O₂, F₂ and Cl₂, each have a shift that is fitted to measured formation enthalpies.", "A label such as Sn1 counts that element's sites, in the structure's order.", "In our tests on five chlorides and bromides, the gap in r²SCAN with a U was up to 1.5 eV too narrow.", "r²SCAN+U+rVV10 can choose the wrong magnetic order, or give one to a crystal that really has none."], "caution": "Some of these results are doubtful; see the notes after them.", "structure": {"cell": {"a": 7.341, "b": 12.707, "c": 12.829, "beta": 78.95}, "sites": [["Mn", "2a", 0, 0, 0], ["Sn", "2d", 0, 0.5, 0.5], ["Sn", "4g", 0, 0.3333, 0], ["Sn", "4h", 0, 0.1663, 0.5], ["Br", "4i", 0.2158, 0, 0.3633], ["Br", "4i", 0.3454, 0, 0.8763], ["Br", "8j", 0.1108, 0.1523, 0.1236], ["Br", "8j", 0.2105, 0.3317, 0.3647]], "relaxed_in": "r²SCAN+U+rVV10 (U = 1.7 eV on Mn)", "before_relaxation": {"source": "a calculated one from the Alexandria database", "space_group": "C2/m", "cell": {"a": 7.448, "b": 12.932, "c": 13.975, "beta": 90.09}, "sites": [["Mn", "2a", 0, 0, 0], ["Sn", "2d", 0, 0.5, 0.5], ["Sn", "4g", 0, 0.3339, 0], ["Sn", "4h", 0, 0.1666, 0.5], ["Br", "4i", 0.1662, 0, 0.3778], ["Br", "4i", 0.303, 0, 0.8896], ["Br", "8j", 0.15, 0.1494, 0.1098], ["Br", "8j", 0.166, 0.3333, 0.3772]]}}, "values": {"formation_energy_eV_per_atom": -0.855, "energy_above_hull_meV_per_atom": 48, "band_gap_eV": 2.44, "density_g_per_cm3": 4.54, "volume_Å3_per_atom": 32.63, "magnetic_order": "ferromagnetic", "kind_of_order_is_decided_in_this_method": false, "net_moment_μB_per_formula_unit": 5.0, "formation_energy_with_spin_orbit_eV_per_atom": -0.844, "band_gap_with_spin_orbit_eV": 2.38, "dimensions_of_bonding": 2, "is_polar": false, "nearest_neighbours_Å": {"Mn–Br": 2.72, "Sn–Br": 2.97}, "neighbours": {"Mn": "6 Br at 2.72 Å [MnBr₆ octahedron]", "Sn1, Sn2 and Sn3": "6 Br at 2.97 to 3.00 Å [SnBr₆ octahedron, angles 79 to 96°]", "Br1 and Br4": "3 Sn at 2.97 to 3.00 Å", "Br2 and Br3": "1 Mn at 2.72 Å and 2 Sn at 2.99 to 3.00 Å"}, "lowest_mixture_of_other_formulas": [{"formula": "SnBr2", "space_group": "Pnma", "share_of_atoms": 0.833, "formation_energy_eV_per_atom": -0.832, "structure_is_from": "the Materials Project"}, {"formula": "MnBr2", "space_group": "P-3m1", "share_of_atoms": 0.167, "formation_energy_eV_per_atom": -1.259, "structure_is_from": "the Materials Project"}], "energy_above_that_mixture_meV_per_atom": 48}, "notes_on_the_results": {"notes": ["Another state ties with parallel spins, which are shown by convention.", "Through its 6 Br, Mn shares edges with 6 Sn. Through their 6 Br, Sn1 and Sn3 each share edges with 6 Sn. Through its 6 Br, Sn2 shares edges with 3 Mn and 3 Sn.", "The strongest bonds, judged by their lengths, form layers, and the shortest contact between those is Br–Br at 3.84 Å.", "The formation energy is relative to Mn's fitted energy, grey Sn and solid Br₂.", "Another structure of this formula, one from Alexandria in space group C2/m too but with its atoms arranged differently, lies 6 meV per atom above the crystal.", "The magnetic order is undecided, since the lowest states are too close to rank with confidence. The spins lie 7.3 Å or more apart and hardly couple, so they would be paramagnetic at all but the lowest temperatures.", "Occupations of the d shells' natural orbitals, out of 1 for each spin, with U = 1.7 eV on Mn: Mn, majority 1.00 × 5 and minority 0.09 × 2, 0.03 × 2, 0.02.", "Whether the band gap is direct is left open, since the calculated cell is nearly 3 copies of a smaller one, whose bands it folds together."]}, "run_times": {"relaxation_and_ground_state": ["The learned potential PET-OMat, first guess at the structure, which DFT may not use (18 atoms): 16 s on 4 vCPUs (AMD EPYC).", "Our DFT code, r²SCAN+U+rVV10 single point, 16 runs (spin-polarised): from 6 s (18 atoms, 18 k-points) to 27 s (36 atoms, 24 k-points, light settings) on 16 vCPUs, summing to 3.8 min.", "Our DFT code, r²SCAN+U+rVV10 relaxation, 5 runs (spin-polarised): from 12 s (18 atoms, 18 k-points, 2 steps) to 84 s (36 atoms, 54 k-points, 2 steps) on 16 vCPUs, summing to 3.2 min.", "Our DFT code, r²SCAN+U+rVV10 single point with band energies, 3 runs (18 atoms, spin-polarised): from 15 s (12 k-points, bands at 9 k-points) to 46 s (108 k-points, bands at 53 k-points) on 16 vCPUs, summing to 84 s.", "Our DFT code, r²SCAN+U+rVV10+SOC single point with band energies (18 atoms, 12 k-points, bands at 9 k-points): 37 s on 16 vCPUs (Intel Xeon).", "Together these used 2.4 vCPU-hours."]}}